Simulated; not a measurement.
{"formula": "Mo2NiRh6", "space_group": "C2/m", "property": "optical response and colour of a metal", "method": {"name": "r²SCAN", "program": "dft", "known_error": "In our tests on 21 metals, its reflectance near 633 nm missed the measured one by 4 percentage points in the median, but by 19 to 28 in copper, TiN and AuAl₂, and in an earlier test by 38 in VN."}, "notes": ["The spectrum is that of independent particles, without local fields or spin–orbit coupling. The free electrons' damping isn't calculated, but taken as 0.1 eV. The transitions between bands are smeared by 0.1 eV, and their lifetimes, which would smooth peaks and dips, are left out.", "A reflectance is a flat surface's at normal incidence, and the colour is that of its mirror reflection in daylight. They and ε are means over polarisations. The film is free-standing and has that mean ε, and the sunlight is AM1.5G. The sphere is far smaller than the wavelength, and a value for a range is a mean over photon energy.", "The lowest plasmon is taken as the first energy at which ε₁ rises through zero with an ε₂ under 2, or under 5 if that zero is sharp. The strongest peak of energy loss can lie far higher. Over 8 eV ε₁ often grazes zero, so the plasmon can be many eV wide, and another zero could have counted. Its energy hasn't been tested against measurement."], "structure": {"cell": {"a": 8.437, "b": 3.827, "c": 8.016, "beta": 107.52}, "sites": [["Mo", "4i", 0.3308, 0, 0.7799], ["Ni", "2a", 0, 0, 0], ["Rh", "4i", 0.0001, 0, 0.6739], ["Rh", "4i", 0.3328, 0, 0.4459], ["Rh", "4i", 0.3364, 0, 0.1069]], "relaxed_in": "r²SCAN", "starting_structure": "a calculated one from the Alexandria database"}, "values": {"unscreened_plasma_energy_of_free_electrons_eV": 3.74, "least_unscreened_plasma_energy_over_polarisations_eV": 3.58, "polarisation_of_plasmon_and_onset": "none, as they are those of the mean ε", "lowest_plasmon_eV": 9.67, "interband_onset_eV": null, "reflectance_percent": {"450 nm": 73, "550 nm": 71, "633 nm": 71, "650 nm": 71}, "permittivity_at_633_nm": {"ε1": -13, "ε2": 49}, "interband_ε2": {"0.5 eV": 190, "0.75 eV": 135, "1 eV": 81, "1.25 eV": 71, "1.5 eV": 62, "2 eV": 48, "3 eV": 26, "5 eV": 6.3}, "plasmonic_quality_−ε1/ε2_at_633_nm": 0.26, "colour_CIELAB": {"L*": 88, "a*": 0, "b*": -1, "C*": 1}, "sunlight_absorbed_by_an_opaque_piece_percent": 26, "daylight_through_a_10_nm_film_percent": 7, "width_of_hyperbolic_range_eV": 0.0, "absorption_of_a_small_sphere_in_water_um2_per_um3": {"400 to 700 nm": 6.2, "700 to 1350 nm": 2.2}, "mean_interband_ε2_from_800_to_2500_nm": 101}, "ground_state": {"method": "r²SCAN", "program": "dft", "energy_above_hull_meV_per_atom": 77, "magnetic_order": "none"}, "notes_on_the_results": {"notes": ["The free electrons' plasma energy is 3.74 eV (3.9 along b, 3.7 nearly perpendicular to the bc plane and 3.6 at 4° from c). With the transitions between bands, the lowest plasmon lies at 9.67 eV, where the mean ε₁ rises through zero and ε₂, with the free electrons' part, is 1.5.", "The mean ε₂ of the transitions between bands is already over 1 at 0.3 eV, the lowest energy that is looked at, so no onset is given. A clear window, in which it stays under 1 just above the plasmon, is looked for only where the plasmon lies under 5 eV.", "At 633 nm, depending on the polarisation, the reflectance runs from 69 to 74%, a contrast of 4 points by the unrounded values.", "The absorption of a small sphere of it in water has no strong, clear peak between 0.5 and 5 eV, but rises to 57 μm² per μm³ by 5 eV. The sphere's plasmon needs ε₁ near −3.5 and a small ε₂.", "From 0.52 eV to 0.59 eV, ε₁ is negative for one polarisation and positive for another. But to count as hyperbolic it has to be larger in size than ε₂ in both, and no such range is 0.05 eV wide. Within that stretch it comes nearest at 0.56 eV, where ε is −39 + 179i along b and 2.2 + 176i at 41° from c."]}, "run_times": {"this_property": ["r²SCAN single point with independent-particle optics (9 atoms, 576 k-points, 288-point k-mesh for the optics, 160 bands, k·p interpolation between the k-points): 91 s on 16 vCPUs (Intel Xeon)."]}}